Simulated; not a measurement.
{"title": "NF₃ breaking its N–F bond, on bare NiSi(010), in the setting Pnma, whose b is the shortest axis", "sort": "an etchant's dissociation", "process": "chemical etching, by neutral molecules or atoms in a vacuum, with no ions, light or solvent", "equation": "the surface + NF₃(g) → F (on 1 Si) + NF₂ (on 1 Si)", "notation": "A star marks an atom that is bound to the rest of the solid, a dot a dangling bond, and (g) one molecule or atom in the gas.", "surface": "bare NiSi(010), in the setting Pnma, whose b is the shortest axis.", "molecules": ["NF₃, nitrogen trifluoride"], "series": [{"series": "A molecule breaks one of its bonds on a bare surface (the surface: bare NiSi(010), in the setting Pnma, whose b is the shortest axis)", "what_changes": "the etchant", "here": "NF₃"}, {"series": "A molecule breaks one of its bonds on a bare surface (the etchant: NF₃)", "what_changes": "the surface and its site", "here": "bare NiSi(010), in the setting Pnma, whose b is the shortest axis"}], "method": {"slab": "The slab was cut from the bulk crystal, with 5 atomic layers. The lowest 2 are held at the bulk's places. For this record DFT relaxed all but the 32 held atoms of the slab's 80 (Ni₄₀Si₄₀), in a periodic cell of 10.18 by 11.09 Å at 90° (1.13 nm²) that is 22.5 Å high.", "dft": "Plane-wave PAW DFT, with a cutoff of 570 eV (around which the plane waves fade out), a 3×3 mesh of k-points shifted from Γ by 0.5 and 0.5 of a step, Gaussian smearing of 0.2 eV and a dipole correction. Each gas is one molecule in a box, at the same cutoff. Structures were converged on r²SCAN+rVV10's own forces, to 0.03 eV/Å unless a doubt says otherwise, by our optimiser, in which a learned potential only chooses the next point. Each energy is then a single point with a search for lower electronic states, magnetic ones included. The values in rev-vdW-DF2 and RPBE are such single points on r²SCAN+rVV10's structures, and not those methods' own minima or saddles. RPBE has no dispersion term, so can put a state that dispersion binds, as it does a large adsorbed molecule, far too high.", "search": "Paths were searched with the potential PET-MAD (PET-MAD-S 1.6, learned from r²SCAN without spin), with D3(BJ) added. From 16 choices of reacting atoms it relaxed 128 poses with the bonds half made, tried to climb from 22 of them to saddles, and drove the bonds from 10 other starts, and found 14 paths, repeats included. The choices were of these sorts: with only F drawn to Si; with only F drawn to Ni; with F drawn to Ni and N to Si; with F drawn to Si and N to Ni; with F drawn to Si and N to Si; with F drawn to Ni and N to Ni. 4 of the lowest paths were then tried in DFT. The record gives one that runs downhill from the gas if there is one, and otherwise the lowest, preferring those without side reactions. Each saddle has a negative curvature in DFT, and was followed down on both sides. A lower path, or another reaction altogether, may exist. Any barrier between the gas and the path's start wasn't searched for in DFT. Beside those counts, a second search from 40 new starts, with another learned potential, offered DFT no further path. The lowest product was sought from poses of the whole gas, and then by 619 relaxations in another learned potential, with the fragments set down at random sites or as in like cases' products. DFT relaxed 5 of the forms that those searches gave. The times that are listed leave out those searches' runs on the potentials.", "zero_point_terms": "They are harmonic, from the vibrations of 11 atoms at and around the reacting bonds, with all the others held.", "warnings": "The optimiser's points go through the program's interface for dynamics, which can warn of a trajectory's energy whenever the search jumps to an unrelated structure. A real change of electronic state at a given structure shows against its single point, and is then listed as a doubt."}, "known_errors": ["This sort of step hasn't been checked against measurements. Where 17 saddles from the same search were set against experiments, mostly for small molecules on silicon and metals, r²SCAN+rVV10's energy from the gas was off by 0.38 eV on average (70% of their mean size), and too low in 16. In a related check of 14 measured bonds of H, O, Cl and I atoms to metals, r²SCAN+rVV10 overbound by a mean 12% (28% in the four with a halogen), where RPBE erred by 5%.", "In a random 44 steps with a whole barrier, a harder search from another seed moved that by a mean 0.04 eV (3%), and lowered no highest saddle by over 0.05 eV, but in two it found only a barrier 0.3 or 0.5 eV (5 or 48%) higher. Of eight with a partial or stray path, it lowered one by 1.05 eV (75% of those barriers' mean). Of 11 with no barrier, it gave a saddle in one. ", "Energies are electronic ones, extrapolated to no smearing, with no zero-point, thermal or entropy terms and no spin–orbit coupling. They hold for this slab and coverage, and the slab's size wasn't varied for this case."], "reacting_bonds": {"mechanism_searched": "One N–F bond parts. The halves were drawn towards open atoms of the surface, but are free to end anywhere, or to part further.", "site_and_mechanism": "with only F drawn to Ni", "bonds_to_break": ["F82–N81"], "pairs_that_the_search_drew_together": ["Ni66–F82"]}, "outcome": "One saddle was found on the path. The lowest product found with no other bond of the gas parted is another form of F (on 1 Si) + NF₂ (on 1 Si).", "values": [{"quantity": "barrier", "definition": "The energy of the saddle less that of the path's start.", "eV": {"r²SCAN+rVV10": 0.16, "rev-vdW-DF2": 0.0, "RPBE": 0.09}, "agreement": "The slab's 2 methods with dispersion span 0.16 eV, or 100% of r²SCAN+rVV10's value.", "zero_point_term_to_add_eV": {"r²SCAN+rVV10": -0.04}}, {"quantity": "saddle's energy from the gas", "definition": "The energy of the saddle less that of the reactants apart. It's negative where the saddle lies below the gas's level.", "eV": {"r²SCAN+rVV10": -0.29, "rev-vdW-DF2": -0.26, "RPBE": 0.37}, "agreement": "The slab's 2 methods with dispersion agree on the sign, and span 0.03 eV, or 10% of r²SCAN+rVV10's value. RPBE, without dispersion, has the opposite sign to r²SCAN+rVV10.", "zero_point_term_to_add_eV": {"r²SCAN+rVV10": -0.03}}, {"quantity": "reverse barrier", "definition": "The energy of the saddle less that of the path's end.", "eV": {"r²SCAN+rVV10": 4.4, "rev-vdW-DF2": 3.99, "RPBE": 4.0}, "agreement": "The slab's 2 methods with dispersion span 0.41 eV, or 9% of r²SCAN+rVV10's value.", "zero_point_term_to_add_eV": {"r²SCAN+rVV10": -0.04}}, {"quantity": "largest rise", "definition": "Each method's own largest rise from one state to a later one, between the reactants and the products, among the states that it calculated. In r²SCAN+rVV10 it's from the path's start to the saddle.", "eV": {"r²SCAN+rVV10": 0.16, "rev-vdW-DF2": 0.0, "RPBE": 0.37}, "agreement": "The slab's 2 methods with dispersion span 0.16 eV, or 100% of r²SCAN+rVV10's value.", "zero_point_term_to_add_eV": {"r²SCAN+rVV10": -0.04}}, {"quantity": "adsorption energy", "definition": "The energy of the path's start less that of the reactants apart. It's negative where the gas binds, before it reacts. Only places near the reacting sites were searched.", "eV": {"r²SCAN+rVV10": -0.45, "rev-vdW-DF2": -0.27, "RPBE": 0.28}, "agreement": "The slab's 2 methods with dispersion agree on the sign, and span 0.18 eV, or 40% of r²SCAN+rVV10's value. RPBE, without dispersion, has the opposite sign to r²SCAN+rVV10.", "zero_point_term_to_add_eV": {"r²SCAN+rVV10": 0.01}}, {"quantity": "reaction energy", "definition": "The energy of the path's end less that of the reactants apart. It's negative where the step releases energy. The product is the minimum in which this path ends, and may not be the lowest.", "eV": {"r²SCAN+rVV10": -4.69, "rev-vdW-DF2": -4.25, "RPBE": -3.62}, "agreement": "The slab's 2 methods with dispersion agree on the sign, and span 0.44 eV, or 9% of r²SCAN+rVV10's value. RPBE, without dispersion, has the same sign as r²SCAN+rVV10.", "zero_point_term_to_add_eV": {"r²SCAN+rVV10": 0.01}}, {"quantity": "reaction energy to the lowest product found", "definition": "The energy of the same bond's splitting, to the lowest product of a separate search over sites and conformers, which a learned potential proposed and DFT relaxed. No path to that product was calculated. This case's series take this value. In it N81 is bonded to F83, F84 and Si79; F82 is bonded to Si77.", "eV": {"r²SCAN+rVV10": -4.74, "rev-vdW-DF2": -4.32, "RPBE": -3.68}, "agreement": "The slab's 2 methods with dispersion agree on the sign, and span 0.42 eV, or 9% of r²SCAN+rVV10's value. RPBE, without dispersion, has the same sign as r²SCAN+rVV10."}], "rate_constants": {"about": "log₁₀ of rates in s⁻¹ over one saddle at one site, by harmonic transition-state theory. Each takes its method's energies, and r²SCAN+rVV10's quantum vibrations of the atoms that the zero-point terms cover, with those under 50 cm⁻¹ raised to that. The spread is that of the methods with dispersion. It isn't the whole error, since tunnelling, other paths, anharmonic motion and the other atoms' entropy are left out. None is given where a barrier is too low for the theory, or from a molecule that the method binds by under 3kT. They haven't been checked against measurements, and aren't rates of growth or etching.", "tables": [{"of": "From the gas over the saddle. It's for a free site and an ideal gas at 1 Torr, and holds while adsorbed molecules mostly desorb again. None is given where they would mostly fill the site.", "rates": [{"celsius": 250, "log10_per_second": {"r²SCAN+rVV10": 4.6, "rev-vdW-DF2": 4.4, "RPBE": -1.8}, "spread_in_decades": 0.2}, {"celsius": 600, "log10_per_second": {"r²SCAN+rVV10": 3.8, "rev-vdW-DF2": 3.7, "RPBE": 0.0}, "spread_in_decades": 0.1}]}, {"of": "From the path's start over the saddle. The molecule can desorb instead, so this doesn't rank gases by how readily they react.", "rates": [{"celsius": 25, "log10_per_second": {"r²SCAN+rVV10": 10.7, "rev-vdW-DF2": null, "RPBE": null}}, {"celsius": 250, "log10_per_second": {"r²SCAN+rVV10": 11.7, "rev-vdW-DF2": null, "RPBE": null}}, {"celsius": 600, "log10_per_second": {"r²SCAN+rVV10": 12.2, "rev-vdW-DF2": null, "RPBE": null}}]}, {"of": "Backwards from the path's end over the saddle.", "rates": [{"celsius": 25, "log10_per_second": {"r²SCAN+rVV10": -61.0, "rev-vdW-DF2": -54.0, "RPBE": -54.2}, "spread_in_decades": 7.0}, {"celsius": 250, "log10_per_second": {"r²SCAN+rVV10": -29.2, "rev-vdW-DF2": -25.2, "RPBE": -25.3}, "spread_in_decades": 4.0}, {"celsius": 600, "log10_per_second": {"r²SCAN+rVV10": -12.2, "rev-vdW-DF2": -9.9, "RPBE": -9.9}, "spread_in_decades": 2.3}]}]}, "states": {"about": "All of these are r²SCAN+rVV10's, unless a key names another method. An atom's number is its place in the cell, and a bonded neighbour is any atom within about 1.3 times the sum of the covalent radii, which at a saddle can be a mere contact. Energies count from the surface before the step, with any arriving gas far away. An imaginary wavenumber is from DFT's curvature along a direction that the optimiser's model gave, so its size is a lower limit. Bader's charges are left out where their basins were doubtful, and on a slab with covalent bonds between like atoms, where their signs can mislead. Löwdin's are on another scale, and are too positive by the electrons that their orbitals miss, as their mean shows. Where a molecule has no bound empty level, its LUMO is a state of its box. A d band's centre is taken from 10 eV below the Fermi level to 5 eV above. The dipole is the whole cell's, and is positive where its positive end is on top.", "in_order": [{"state": "the surface before the step", "is": "a minimum", "bonded_neighbours_Å": {"Ni66": "Si62 2.19, Si77 2.22, Si58 2.25, Si74 2.33"}, "loewdin_charges_e": {"Ni66": 0.52, "mean of all atoms": 0.12}, "work_function_eV": 4.78, "d_band_centres_from_the_fermi_level_eV": {"Ni66": -2.07}, "dipole_e_Å": 0.1}, {"state": "the arriving gas", "is": "a molecule of NF₃", "lengths_Å": {"F82–N81": 1.38}, "bonded_neighbours_Å": {"N81": "F83 1.38, F84 1.38, F82 1.38", "F82": "N81 1.38"}, "loewdin_charges_e": {"N81": 0.61, "F82": -0.14, "mean of all atoms": 0.04}, "homo_lumo_gap_eV": {"r²SCAN+rVV10": 8.08}}, {"state": "the path's start", "is": "a minimum", "energy_eV": -0.45, "lengths_Å": {"F82–N81": 1.4, "Ni66–F82": 2.93}, "bonded_neighbours_Å": {"Ni66": "N81 2.03, Si62 2.26, Si77 2.27, Si58 2.34, Si74 2.36", "N81": "F83 1.38, F84 1.39, F82 1.40, Ni66 2.03", "F82": "N81 1.40"}, "loewdin_charges_e": {"Ni66": 0.58, "N81": 0.54, "F82": -0.14, "mean of all atoms": 0.12}, "work_function_eV": 4.58, "dipole_e_Å": 0.23, "other_bonds_since_the_reactants": "Ni66–N81 formed"}, {"state": "the saddle", "is": "a saddle", "energy_eV": -0.29, "lengths_Å": {"F82–N81": 1.65, "Ni66–F82": 2.96}, "imaginary_wavenumber_per_cm": 339, "bonded_neighbours_Å": {"Ni66": "N81 1.91, Si77 2.27, Si62 2.28, Si58 2.35, Si74 2.38", "N81": "F83 1.37, F84 1.37, F82 1.65, Ni66 1.91", "F82": "N81 1.65"}, "loewdin_charges_e": {"Ni66": 0.62, "N81": 0.42, "F82": -0.32, "mean of all atoms": 0.12}, "work_function_eV": 4.86, "dipole_e_Å": 0.06}, {"state": "the path's end", "is": "a minimum", "energy_eV": -4.69, "lengths_Å": {"F82–N81": 3.07, "Ni66–F82": 3.96}, "bonded_neighbours_Å": {"Ni66": "Si62 2.19, Si77 2.21, Si58 2.25, Si74 2.34", "N81": "F83 1.43, F84 1.43, Si79 1.87", "F82": "Si73 1.60"}, "loewdin_charges_e": {"Ni66": 0.53, "N81": 0.09, "F82": -0.46, "mean of all atoms": 0.12}, "work_function_eV": 5.33, "dipole_e_Å": -0.24, "other_bonds_since_the_reactants": "Si73–F82 and Si79–N81 formed"}]}, "structures": {"about": "Positions in Å of the reacting groups and the atoms that hold them, with the vacuum along +z. The minima and saddles are r²SCAN+rVV10's. The slab is periodic in its plane, so two bonded atoms may be printed a cell apart.", "the path's start": "Si58 1.04 10.51 11.23; Si62 3.36 8.72 10.96; Ni66 2.44 9.57 12.84; Si73 1.59 13.89 12.62; Si74 1.67 7.35 12.54; Si77 4.12 11.06 12.51; Si79 -0.95 11.07 12.55; N81 2.10 9.97 14.80; F82 1.74 11.28 15.11; F83 1.10 9.25 15.44; F84 3.17 9.77 15.65", "the saddle": "Si58 1.03 10.52 11.20; Si62 3.36 8.72 10.97; Ni66 2.43 9.62 12.85; Si73 1.58 13.85 12.64; Si74 1.68 7.38 12.56; Si77 4.14 11.08 12.50; Si79 -0.95 11.09 12.55; N81 2.04 10.22 14.63; F82 1.58 11.80 14.67; F83 1.02 9.66 15.35; F84 3.04 10.27 15.56", "the path's end": "Si58 0.93 10.58 11.20; Si62 3.41 8.70 10.89; Ni66 2.42 9.64 12.60; Si73 1.59 13.82 12.73; Si74 1.69 7.42 12.53; Si77 4.12 11.06 12.54; Si79 -0.96 11.15 12.69; N81 -0.68 11.68 14.47; F82 1.96 13.24 14.18; F83 -1.69 10.96 15.16; F84 -1.16 13.02 14.59"}, "notes_on_the_results": {"doubts": ["This five-layer slab takes a (1×2) distortion of up to 0.5 Å, which is calculated and not a measured one, and an adsorbate can change it."]}, "run_times": ["search for the step's paths with the learned potential PET-MAD and D3(BJ) (84 atoms): 4,055 s on 16 vCPUs (AMD EPYC).", "starts for a second search with the learned potential PET-MAD and D3(BJ) (84 atoms): 298 s on 8 vCPUs (AMD EPYC).", "searches for saddles and their ends with a learned potential, and not DFT (84 atoms): 171 s on one shared H100.", "r²SCAN+rVV10 relaxation, with the learned potential PET-MAD choosing the steps, 9 runs (80 to 84 atoms): 151 to 506 s each on 16 vCPUs (AMD EPYC, AMD EPYC 9755, Intel Xeon, Intel Xeon 6975P-C).", "r²SCAN+rVV10 single point, with a search for lower electronic states, 12 runs (80 to 84 atoms): 380 to 887 s each on 16 vCPUs (AMD EPYC, AMD EPYC 9755, Intel Xeon, Intel Xeon 6975P-C).", "r²SCAN+rVV10 relaxation of a molecule in the DFT code, with the learned potential PET-MAD choosing the steps (4 atoms): 17 s on 8 vCPUs (AMD EPYC).", "r²SCAN+rVV10 single point of a molecule in the DFT code, with a search for lower electronic states (4 atoms): 14 s on 8 vCPUs (AMD EPYC).", "r²SCAN+rVV10 search for saddles and their ends in the DFT code, with the learned potential PET-MAD choosing the steps (84 atoms): 3,212 s on 16 vCPUs (AMD EPYC).", "rev-vdW-DF2 single point, with a search for lower electronic states, 2 runs (80 to 84 atoms): 204 to 368 s each on 16 vCPUs (AMD EPYC, Intel Xeon 6975P-C).", "RPBE single point, with a search for lower electronic states, 2 runs (80 to 84 atoms): 369 to 419 s each on 16 vCPUs (AMD EPYC, Intel Xeon 6975P-C).", "rev-vdW-DF2 single point of a molecule in the DFT code, with a search for lower electronic states (4 atoms): 11 s on 8 vCPUs (AMD EPYC).", "RPBE single point of a molecule in the DFT code, with a search for lower electronic states (4 atoms): 6 s on 8 vCPUs (AMD EPYC).", "rev-vdW-DF2 single points on 3 structures in the DFT code, with a search for lower electronic states (84 atoms): 930 s on 16 vCPUs (Intel Xeon).", "RPBE single points on 3 structures in the DFT code, with a search for lower electronic states (84 atoms): 924 s on 16 vCPUs (AMD EPYC).", "r²SCAN+rVV10 force constants by finite differences in the DFT code, 4 runs (80 to 84 atoms): 2,208 to 3,856 s each on 16 vCPUs (AMD EPYC 9755).", "r²SCAN+rVV10 force constants by finite differences in the DFT code (4 atoms): 47 s on 8 vCPUs (AMD EPYC)."]}